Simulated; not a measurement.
{"formula": "Ce4Ni6Al23", "space_group": "C2/m", "property": "magnetic ground state among collinear orders", "method": {"name": "r²SCAN", "program": "dft", "known_error": "On compounds of Ce, Yb and the actinides in our tests, it told rightly whether a magnet has a net moment or is an antiferromagnet in 29 of 41, and gave moments to 30 of 43 that have no magnetic order."}, "notes": ["The moments are spins alone, and a site's is that within a sphere whose radius is about 0.4 of its atom's shortest bond.", "A label such as Ce1 counts that element's sites, in the structure's order.", "r²SCAN leaves the 4f electron of trivalent Ce at the Fermi level, which can make an insulator a metal. A partly filled 4f shell has several states in r²SCAN, and a calculation can end in one that is up to 0.1 eV per atom above the lowest.", "r²SCAN can give a metal moments that are too large, or that the real one lacks, and can choose the wrong order.", "The moment on Ce is the spin alone, without the orbital moment, which opposes the spin and is usually larger."], "caution": "Some of these results are doubtful; see the notes after them.", "values": {"magnetic_order": "antiferromagnetic", "kind_of_order_is_decided_in_this_method": true, "net_moment_μB_per_formula_unit": 0.0, "site_moments_μB": {"Ce1": [0.73, -0.73], "Ce2": [0.78, -0.78]}, "list_of_orders": [{"order": "spins opposed in all of the Ce1–Ce1 pairs at 4.10 Å, none of the Ce1–Ce2 pairs at 4.75 Å, all of the Ce2–Ce2 pairs at 4.76 Å, half at 5.76 Å and half of the Ce1–Ce1 pairs at 8.00 Å", "energy_meV_per_magnetic_atom": -8.9}, {"order": "the ground state's order (spins opposed in none of the Ce1–Ce1 pairs at 4.10 Å, all of the Ce1–Ce2 pairs at 4.75 Å, all of the Ce2–Ce2 pairs at 4.76 Å, none at 5.76 Å and all of the Ce1–Ce1 pairs at 8.00 Å)", "energy_meV_per_magnetic_atom": -8.7}, {"order": "spins opposed in none of the Ce1–Ce1 pairs at 4.10 Å, all of the Ce1–Ce2 pairs at 4.75 Å, all of the Ce2–Ce2 pairs at 4.76 Å, none at 5.76 Å and none of the Ce1–Ce1 pairs at 8.00 Å", "energy_meV_per_magnetic_atom": -8.6}, {"order": "parallel spins", "energy_meV_per_magnetic_atom": 0}]}, "structure": {"cell": {"a": 15.991, "b": 4.102, "c": 18.238, "beta": 113.23}, "sites": [["Ce", "4i", 0.2653, 0, 0.7168], ["Ce", "4i", 0.4292, 0, 0.0926], ["Ni", "4i", 0.0073, 0, 0.6316], ["Ni", "4i", 0.2268, 0, 0.8972], ["Ni", "4i", 0.31, 0, 0.4335], ["Al", "2a", 0, 0, 0], ["Al", "4i", 0.0816, 0, 0.1882], ["Al", "4i", 0.0906, 0, 0.7765], ["Al", "4i", 0.0901, 0, 0.5463], ["Al", "4i", 0.1427, 0, 0.3595], ["Al", "4i", 0.2043, 0, 0.0218], ["Al", "4i", 0.2547, 0, 0.5453], ["Al", "4i", 0.2768, 0, 0.177], ["Al", "4i", 0.3758, 0, 0.9036], ["Al", "4i", 0.3931, 0, 0.3414], ["Al", "4i", 0.4296, 0, 0.5612], ["Al", "4i", 0.4689, 0, 0.7183]], "relaxed_in": "r²SCAN", "starting_structure": "a calculated one from the Materials Project"}, "ground_state": {"method": "r²SCAN", "program": "dft", "energy_above_hull_meV_per_atom": 0}, "notes_on_the_results": {"notes": ["By their coarse meshes of k-points, the list's energies can be several meV off.", "Spins are parallel out to 4.10 Å, and opposed in all of the Ce1–Ce2 pairs at 4.75 Å and in all of the Ce2–Ce2 pairs at 4.75 Å.", "This is the lowest state found from 23 collinear starts. The list's distances and energies, per Ce, are from rougher runs with fewer k-points, on the structure relaxed from parallel spins. With the two compared states relaxed and with the full k-points, this state lies 6.6 meV per Ce below parallel spins. The order that is lowest in the list has no final run to set against this one, so the pattern of the opposed spins is in doubt. The list leaves out further states, from −8.3 up."]}}